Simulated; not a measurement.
{"formula": "Sr2Ag6ZnIn", "space_group": "C2/m", "property": "plasma frequency and Fermi velocity", "method": {"name": "r²SCAN", "program": "The DFT code and BoltzTraP2 26.3.1", "known_error": "In our tests on 28 metals, its plasma frequencies missed the measured ones by 13% in the median and were mostly too high, most of all in the magnets Fe and FeSn, at 1.7 and 2.6 times the measured."}, "notes": ["BoltzTraP2 interpolated the bands from 4941 irreducible k-points. The sums over the Fermi surface are at 300 K, without spin–orbit coupling. The plasma frequency is Drude's, unscreened. All electrons are taken to have one mean free path λ, which isn't calculated. Correlations that make electrons heavier are left out."], "values": {"plasma_frequency_eV": 3.99, "rms_fermi_velocity_1e5_m_per_s": 5.99, "resistivity_times_mean_free_path_1e-16_ohm_m2": 20.1, "lowest_plasma_frequency_eV": 3.23, "highest_plasma_frequency_eV": 4.91, "resistivity_times_mean_free_path_along_best_axis_1e-16_ohm_m2": 14.0, "resistivity_times_mean_free_path_along_worst_axis_1e-16_ohm_m2": 29.6}, "structure": {"cell": {"a": 12.898, "b": 5.675, "c": 9.108, "beta": 132.32}, "sites": [["Sr", "4i", 0.2459, 0, 0.7024], ["Ag", "4i", 0.2469, 0, 0.0899], ["Ag", "8j", 0.0114, 0.248, 0.7705], ["Zn", "2a", 0, 0, 0], ["In", "2d", 0, 0.5, 0.5]], "relaxed_in": "r²SCAN", "starting_structure": "a calculated one from the Alexandria database"}, "ground_state": {"method": "r²SCAN", "program": "dft", "energy_above_hull_meV_per_atom": 102, "magnetic_order": "none"}, "notes_on_the_results": {"notes": ["The plasma frequency is 4.91 eV at 11° from c, 3.63 along b and 3.23 at 11° from the normal to the bc plane, with a root mean square of 3.99. On their own k-mesh, these sums have 0.42 states per eV and atom at the Fermi level.", "The resistivity times λ is 14.0 × 10⁻¹⁶ Ω m² at 11° from c, 22.6 along b and 29.6 at 11° from the normal to the bc plane, with a harmonic mean of 20.1."]}, "run_times": {"this_property": ["r²SCAN single point with band energies, 14 runs (10 atoms, 180 k-points): from 20 s (bands at 320 k-points) to 83 s (bands at 988 k-points) on 16 vCPUs, summing to 8.6 min.", "BoltzTraP2, band interpolation and Boltzmann transport, 4 runs (10 atoms, 5 bands): from 4 s (93 irreducible k-points) to 16 s (1,721 irreducible k-points) on 4 vCPUs (AMD EPYC), summing to 30 s.", "BoltzTraP2, band interpolation and Boltzmann transport (10 atoms, 5 bands, 4,941 irreducible k-points): 52 s on 32 vCPUs (AMD EPYC).", "Together these used 2.8 vCPU-hours."]}}